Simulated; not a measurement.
{"material": "amorphous SiO₂/largely crystalline HfO₂ with an oxide layer of 75% Nd and 25% Sr", "family": "dipole layers between amorphous silica and largely crystalline hafnia", "design": {"dopant": "Nd", "codopant": "Sr", "share": 25}, "added_cations_1e14_per_cm2": {"Nd": 5.44, "Sr": 1.81}, "method": "Learned potentials made this structure. NEP89 quenched the two films, and PET-MAD relaxed them, and then, with every mass set to 25 u, melted the middle of the stack at 5000 K, held it at 3200 K for 4.5 ps, cooled it to 1400 K in 9 ps and then to 100 K, and relaxed it. r²SCAN in our DFT code at 500 eV (PAW, Γ point, dipole correction) then relaxed it for up to 12 steps, towards 0.12 eV/Å. Atoms tagged 0 stayed where the potentials put them, and those tagged 2 moved as one body. The undoped stacks' and crystalline oxides' values were calculated beforehand in our DFT code, with the same PAW files. A threshold shift is the vacuum step of a blank, which is the same stack with a layer of HfO₂, less this stack's. The learned potential is poor for open 4f shells, so it melted La in place of Nd, and only the DFT relaxation tells the two apart. There Nd is trivalent, with its 4f electrons held in the core, so their levels are left out of the gap.", "check_against_measurements": "This method missed its check: for six elements, differences between mean shifts were 0.32 V off, where 0.25 was allowed and predicting no change gives 0.44. That supports a large change's direction, and not its size. The other quantities are unchecked. No measured shift was compared for Nd. Measured with Sr alone, in other stacks: the most negative of five caps of unknown dose (Kirsch et al., Applied Physics Letters, 2008), whose shifts were 0.25 to 0.6 V in size (Sivasubramani et al., VLSI Symposium 2007).", "limits": "There is no silicon channel, gate metal or fixed charge, and the layer was put at the interface by hand. The potentials have no explicit long-range electrostatics. PET-MAD's energies favour large dipoles more than r²SCAN's do, so it probably exaggerates differences between layers. The slab's free faces can set its gap. The melt's height is fixed by an assumed volume for each oxide, which the added thickness mostly repeats.", "note": "This is one small glass. Its step scatters from glass to glass by 0.6 to 1.2 V, depending on the layer, so only the mean of many is a prediction. A state's shares are as our DFT code divides it among the atoms, and another division would give other shares.", "caution": "Some of these results are doubtful; see the notes after them.", "zero_of_the_shifts": "The blank only adds HfO₂ to HfO₂, which should shift nothing, yet its vacuum step lies 0.26 ± 0.05 V from that of the stack with no layer, for an unknown cause. So the zero of these shifts is unsure by about that much, and those from the blank were mostly more negative than the measured ones.", "threshold_shift_of_all_cells_V": {"mean": -0.916, "standard_error": 0.079, "cells": 127, "mean_from_the_stack_with_no_layer": -0.652}, "r2SCAN": {"vacuum_step_hafnia_less_silica_eV": -1.02, "slab_gap_eV": 4.298, "highest_filled_state_shares": {"O": 0.93, "Si": 0.0, "Hf": 0.05, "Sr": 0.0, "Nd": 0.02}, "lowest_empty_state_shares": {"O": 0.41, "Si": 0.0, "Hf": 0.56, "Sr": 0.0, "Nd": 0.02}, "threshold_shift_V": -0.345, "largest_force_left_eV_per_angstrom": 0.08, "dopants": {"Nd": {"effective_coordination_number": 5.84, "oxygen_bond_angstrom": 2.406, "share_of_its_oxygens_on_Si": 0.38, "share_of_its_oxygens_on_Hf": 0.79}, "Sr": {"effective_coordination_number": 5.01, "oxygen_bond_angstrom": 2.511, "share_of_its_oxygens_on_Si": 0.67, "share_of_its_oxygens_on_Hf": 0.44}}, "Si_O_Si_bridges": 41, "oxygens_on_one_Si": 14, "O_O_bonds": 0}, "structure_from_the_learned_potentials": {"cell_angstrom": [10.5, 10.5, 29.0], "elements": "O O O O O Si Si O Si Si Si Si O O O O O O Si O O O Si O Si Si O Si Si O O O O O O Si O O O O Si O O O O Si Si Si O O O Si Si Si O O O O O O O Si O O O Si O O Si Si O O Hf O O O Hf Hf O O O O Hf O O Hf O O Hf O Hf O O O Hf O O O O O Hf Hf O O O O O O O Hf O O O O O O O Hf Hf Hf Hf O O O O O Hf O O Hf Hf O O Hf Hf O O Hf Hf O Hf Hf O O Sr O Nd O O O O Nd Sr O Nd O O Nd Nd Nd O O O", "tags": "0001110111010010110000111011001110100011000101001010110000100111100011111221121121211121112222111222211222222112111211222111222222121121121112211111111111111111111", "positions_angstrom": [[0.65, 7.372, 8.498], [7.923, 1.244, 8.727], [8.606, 9.774, 5.714], [1.473, 1.583, 11.319], [9.012, 9.954, 13.812], [7.77, 6.793, 9.882], [7.054, 9.508, 6.156], [6.56, 7.088, 10.905], [7.928, 2.825, 9.099], [6.222, 6.647, 12.45], [3.577, 5.791, 7.089], [5.234, 1.917, 10.48], [9.646, 9.429, 8.021], [1.666, 3.479, 5.162], [8.848, 7.976, 9.98], [0.365, 2.667, 7.26], [9.888, 4.35, 12.338], [2.418, 7.261, 10.465], [6.63, 6.561, 6.892], [2.725, 1.775, 6.783], [2.504, 6.864, 6.49], [7.392, 6.573, 8.336], [4.152, 0.456, 15.986], [3.611, 3.499, 13.328], [3.601, 5.058, 12.692], [6.426, 0.661, 8.464], [5.715, 0.477, 9.889], [9.788, 4.518, 10.709], [10.016, 9.482, 6.453], [9.395, 3.806, 5.389], [9.195, 3.126, 10.076], [8.53, 5.479, 10.406], [5.305, 1.893, 12.11], [0.58, 0.2, 6.27], [2.614, 0.065, 15.718], [1.262, 1.297, 7.273], [8.175, 3.65, 7.702], [7.003, 2.709, 5.463], [6.413, 2.98, 9.895], [5.631, 7.874, 13.308], [0.353, 3.848, 6.113], [1.536, 0.612, 8.702], [5.041, 6.431, 7.18], [2.869, 4.868, 11.253], [3.737, 4.37, 6.343], [1.959, 8.716, 11.081], [5.783, 1.675, 5.772], [3.136, 2.977, 5.778], [5.131, 5.444, 12.367], [4.432, 2.27, 5.045], [3.682, 1.973, 9.979], [7.929, 3.869, 6.115], [2.206, 5.708, 10.006], [2.36, 0.943, 10.143], [6.676, 9.743, 7.729], [6.801, 7.912, 5.987], [5.627, 1.62, 7.406], [6.175, 0.134, 5.33], [7.575, 6.004, 13.133], [0.434, 5.36, 6.73], [0.163, 8.031, 6.037], [10.171, 8.487, 9.211], [0.509, 9.097, 10.428], [6.216, 3.412, 14.047], [1.772, 8.603, 12.665], [0.928, 6.899, 6.943], [2.892, 5.455, 8.52], [7.207, 5.324, 6.005], [4.939, 2.549, 13.551], [8.924, 0.926, 14.536], [0.665, 5.095, 10.06], [8.987, 2.174, 13.456], [0.686, 10.374, 16.722], [1.57, 0.19, 21.942], [10.314, 8.295, 23.952], [3.874, 3.698, 16.651], [8.602, 5.853, 19.822], [3.317, 1.606, 22.426], [1.275, 6.646, 18.175], [7.363, 4.095, 19.955], [6.819, 0.236, 23.897], [10.368, 1.097, 15.314], [10.315, 6.855, 22.429], [3.772, 7.438, 17.172], [9.169, 5.513, 17.905], [8.781, 2.703, 19.724], [5.066, 7.969, 22.139], [9.427, 9.752, 17.428], [9.744, 7.466, 17.116], [0.922, 3.694, 15.257], [5.067, 9.443, 23.527], [8.578, 5.441, 21.943], [3.317, 0.237, 23.899], [8.564, 7.967, 22.141], [1.703, 0.363, 19.814], [3.271, 1.624, 20.235], [8.327, 4.138, 15.474], [6.813, 8.295, 23.955], [5.066, 2.721, 22.135], [6.818, 5.486, 23.898], [5.067, 4.192, 23.526], [10.008, 4.115, 16.672], [1.654, 1.315, 18.037], [10.32, 5.486, 23.902], [3.317, 5.488, 23.9], [3.318, 8.297, 23.953], [8.578, 0.189, 21.943], [1.569, 5.44, 21.943], [10.319, 0.235, 23.9], [8.099, 4.072, 13.588], [10.259, 1.245, 20.251], [8.567, 2.718, 22.14], [3.067, 6.822, 20.251], [10.102, 4.153, 20.057], [8.779, 2.719, 17.77], [1.566, 7.968, 22.142], [3.273, 4.358, 19.633], [1.363, 5.292, 19.737], [3.315, 6.857, 22.428], [6.814, 6.856, 22.429], [1.567, 9.442, 23.528], [5.792, 5.28, 17.999], [6.655, 6.546, 20.274], [3.527, 9.741, 19.508], [5.072, 0.194, 21.942], [10.319, 3.045, 23.95], [8.567, 9.441, 23.528], [6.815, 3.047, 23.952], [1.57, 2.718, 22.138], [1.569, 4.191, 23.527], [5.156, 0.666, 19.572], [3.319, 3.046, 23.952], [10.443, 6.026, 15.798], [5.397, 4.71, 19.848], [6.816, 1.608, 22.427], [4.471, 1.125, 17.447], [7.067, 1.363, 20.262], [8.57, 4.192, 23.527], [2.71, 8.008, 18.738], [8.464, 7.685, 18.813], [3.116, 2.848, 18.255], [10.318, 1.605, 22.426], [5.068, 5.442, 21.941], [1.075, 9.297, 18.744], [3.345, 8.394, 14.435], [1.332, 4.044, 17.956], [0.942, 2.505, 13.333], [2.917, 5.983, 13.812], [2.921, 9.952, 10.607], [5.232, 2.79, 18.987], [6.301, 9.675, 18.921], [6.312, 3.168, 16.75], [10.28, 7.778, 13.738], [4.614, 1.494, 14.746], [8.561, 9.787, 19.632], [7.983, 7.672, 16.121], [10.376, 6.698, 20.396], [7.012, 9.191, 14.708], [2.388, 5.466, 16.153], [6.18, 7.569, 17.85], [7.55, 0.984, 15.376], [0.729, 8.528, 15.91], [5.055, 9.626, 15.817]]}, "structure_after_r2SCAN": {"cell_angstrom": [10.5, 10.5, 29.0], "elements": "O O O O O Si Si O Si Si Si Si O O O O O O Si O O O Si O Si Si O Si Si O O O O O O Si O O O O Si O O O O Si Si Si O O O Si Si Si O O O O O O O Si O O O Si O O Si Si O O Hf O O O Hf Hf O O O O Hf O O Hf O O Hf O Hf O O O Hf O O O O O Hf Hf O O O O O O O Hf O O O O O O O Hf Hf Hf Hf O O O O O Hf O O Hf Hf O O Hf Hf O O Hf Hf O Hf Hf O O Sr O Nd O O O O Nd Sr O Nd O O Nd Nd Nd O O O", "tags": "0001110111010010110000111011001110100011000101001010110000100111100011111221121121211121112222111222211222222112111211222111222222121121121112211111111111111111111", "positions_angstrom": [[0.65, 7.372, 8.498], [7.923, 1.244, 8.727], [8.606, 9.774, 5.714], [1.567, 1.566, 11.253], [9.097, 9.956, 13.484], [7.793, 6.813, 9.86], [7.054, 9.508, 6.156], [6.558, 7.135, 10.824], [7.941, 2.822, 9.086], [6.24, 6.646, 12.351], [3.577, 5.791, 7.089], [5.248, 1.957, 10.409], [9.646, 9.429, 8.021], [1.666, 3.479, 5.162], [8.896, 7.968, 9.994], [0.365, 2.667, 7.26], [9.977, 4.423, 12.236], [2.468, 7.266, 10.414], [6.63, 6.561, 6.892], [2.725, 1.775, 6.783], [2.504, 6.864, 6.49], [7.392, 6.573, 8.336], [4.39, 0.408, 15.795], [3.66, 3.517, 13.245], [3.634, 5.054, 12.593], [6.426, 0.661, 8.464], [5.728, 0.492, 9.887], [9.809, 4.545, 10.617], [10.016, 9.482, 6.453], [9.395, 3.806, 5.389], [9.229, 3.13, 10.035], [8.519, 5.47, 10.357], [5.33, 1.936, 12.019], [0.58, 0.2, 6.27], [2.86, -0.026, 15.578], [1.262, 1.297, 7.273], [8.175, 3.65, 7.702], [7.003, 2.709, 5.463], [6.431, 3.015, 9.842], [5.694, 7.87, 13.227], [0.353, 3.848, 6.113], [1.536, 0.612, 8.702], [5.041, 6.431, 7.18], [2.819, 4.839, 11.206], [3.737, 4.37, 6.343], [2.057, 8.747, 11.004], [5.783, 1.675, 5.772], [3.136, 2.977, 5.778], [5.15, 5.445, 12.211], [4.432, 2.27, 5.045], [3.717, 2.01, 9.859], [7.929, 3.869, 6.115], [2.203, 5.724, 9.976], [2.435, 0.948, 10.078], [6.676, 9.743, 7.729], [6.801, 7.912, 5.987], [5.627, 1.62, 7.406], [6.175, 0.134, 5.33], [7.601, 6.002, 12.989], [0.434, 5.36, 6.73], [0.163, 8.031, 6.037], [10.199, 8.504, 9.215], [0.57, 9.1, 10.411], [6.274, 3.457, 13.938], [1.926, 8.659, 12.582], [0.928, 6.899, 6.943], [2.892, 5.455, 8.52], [7.207, 5.324, 6.005], [4.994, 2.588, 13.457], [9.045, 0.916, 14.221], [0.659, 5.141, 9.958], [9.043, 2.199, 13.176], [0.877, 10.438, 16.405], [1.831, 0.2, 21.576], [10.576, 8.306, 23.586], [4.11, 3.715, 16.353], [8.84, 5.895, 19.483], [3.579, 1.617, 22.059], [1.543, 6.68, 17.821], [7.614, 4.127, 19.635], [7.08, 0.247, 23.53], [10.542, 1.101, 14.914], [10.577, 6.865, 22.062], [4.052, 7.394, 16.849], [9.422, 5.585, 17.596], [9.028, 2.736, 19.397], [5.327, 7.98, 21.772], [9.64, 9.874, 17.168], [9.991, 7.53, 16.832], [1.139, 3.725, 15.047], [5.328, 9.453, 23.161], [8.839, 5.452, 21.576], [3.578, 0.248, 23.532], [8.825, 7.978, 21.774], [1.938, 0.369, 19.448], [3.509, 1.639, 19.883], [8.494, 4.178, 15.237], [7.074, 8.306, 23.588], [5.328, 2.731, 21.769], [7.079, 5.496, 23.531], [5.328, 4.203, 23.159], [10.218, 4.164, 16.389], [1.854, 1.369, 17.71], [10.581, 5.497, 23.536], [3.578, 5.498, 23.534], [3.579, 8.308, 23.586], [8.839, 0.2, 21.576], [1.83, 5.45, 21.577], [10.58, 0.246, 23.534], [8.142, 4.08, 13.395], [10.487, 1.24, 19.887], [8.828, 2.729, 21.774], [3.335, 6.853, 19.894], [10.352, 4.18, 19.707], [8.983, 2.766, 17.449], [1.827, 7.978, 21.775], [3.532, 4.393, 19.299], [1.613, 5.323, 19.395], [3.576, 6.868, 22.061], [7.076, 6.867, 22.062], [1.828, 9.453, 23.161], [6.117, 5.286, 17.63], [6.878, 6.587, 19.898], [3.764, 9.756, 19.181], [5.333, 0.204, 21.576], [10.58, 3.056, 23.583], [8.828, 9.452, 23.161], [7.076, 3.057, 23.585], [1.831, 2.728, 21.772], [1.83, 4.202, 23.161], [5.398, 0.669, 19.25], [3.58, 3.056, 23.585], [10.665, 6.068, 15.505], [5.653, 4.745, 19.48], [7.077, 1.619, 22.06], [4.705, 1.14, 17.21], [7.329, 1.37, 19.898], [8.831, 4.202, 23.16], [2.985, 8.031, 18.38], [8.704, 7.74, 18.511], [3.356, 2.868, 17.95], [10.579, 1.615, 22.059], [5.329, 5.453, 21.575], [1.34, 9.316, 18.359], [3.496, 8.384, 14.333], [1.568, 4.08, 17.66], [0.926, 2.613, 13.121], [2.985, 6.025, 13.679], [3.018, 9.954, 10.475], [5.492, 2.828, 18.674], [6.524, 9.671, 18.598], [6.531, 3.187, 16.498], [10.43, 7.725, 13.499], [4.761, 1.45, 14.566], [8.736, 9.857, 19.286], [8.199, 7.748, 15.833], [10.637, 6.729, 20.033], [7.178, 9.199, 14.439], [2.602, 5.452, 15.941], [6.473, 7.585, 17.517], [7.712, 0.974, 15.122], [0.872, 8.592, 15.6], [5.32, 9.602, 15.647]]}, "notes_on_the_results": {"known_limit": "Where our DFT code holds a lanthanide's 4f shell in the core, it uses pslibrary's PAW files with an added f projector. That projector was set by agreement with VASP, so a repeat in VASP isn't wholly independent. "}, "run_times": ["melt and quench of 2 cells with the learned potential PET-MAD, 64 runs (163 atoms): 2,033 to 6,012 s each on 4 vCPUs (AMD EPYC, Intel Xeon).", "r²SCAN relaxation in our DFT code, 127 runs (163 atoms): 137 to 803 s each on 16 vCPUs (AMD EPYC, Intel Xeon).", "HSE06 single point in our DFT code, 4 runs (163 atoms): 498 to 912 s each on 16 vCPUs (AMD EPYC, Intel Xeon)."]}